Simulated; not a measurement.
{"film": "amorphous SiOₓ with x = 1.5", "gas": "H₂O", "bond": "Si–O", "reaction": "Si–O + H₂O → Si–OH + H–O", "method": "Plane-wave PAW DFT in VASP 6.6.1, at Γ, in fixed periodic cells with one molecule and no spin. The learned potential PET-MAD, with D3(BJ), proposed paths from each bond's roomiest sides, chose the bonds that DFT repeats, and chose the optimiser's steps. r²SCAN+rVV10 converged every minimum and saddle on its own forces at 400 eV, and relaxed down both sides of each saddle. Vibrations, and the energies that an outcome or a doubt quotes, are also at those settings. The other energies are single points at those structures, at 600 eV and with harder PAW datasets for most non-metals, in r²SCAN+rVV10, r²SCAN, rev-vdW-DF2 and PBE0-D3(BJ), of which the last three may prefer other structures. The top and the products were also tried as a triplet and with opposed spins, in r²SCAN+rVV10.", "cells": "The film is modelled by 5 periodic cells, with no surface, which were chosen from 12 for a low energy and a wide gap. Each was built from chosen groups, with no dangling bond, by Wooten, Winer and Weaire's bond switching on our own rough springs, at a chosen 2.2 g/cm³, so its chemistry is assumed, and a deposited film has more defects. The learned potential PET-MAD-S 1.6 then relaxed each, with or without a brief anneal, and kept whichever of 60 or more local disturbances lowered it, and r²SCAN+rVV10 relaxed it to zero stress. This record uses 3 of them, with their atoms relaxed again in VASP.", "atoms_in_a_cell": {"Si": 44, "O": 66}, "check_against_measurements": "These reactions missed our check against the literature, which is thin, and covers only H₂O and H₂ at Si–O, Ge–O, Si–Si and Si–N. With zero-point energies, r²SCAN+rVV10's lowest energies of reaction were 0.5 to 1.6 eV under four measured enthalpies, in silica, a sodium silicate and amorphous silicon, with one sign right. That mean error of 1.1 eV, or 530% of their size, misses both our first mark of 35% and the looser 0.3 eV that replaced it. Looking afterwards, we found each measured value between our lowest and typical ones, so these quickly made cells' most strained bonds are probably weaker than those that such measurements see. Only two of three measured orders were right, as H₂ came out harder to free from silicon than from its nitride. Two barriers met their mark of 25% on average, which says little: H₂'s release from silicon was 36% too high, and SiO₂'s typical barrier for H₂O matched a value that a model only extrapolates from the growth of cracks.", "known_errors": "In 14 such reactions of small molecules, all four functionals put the top too low against CCSD(T), by 0.16 to 0.23 eV on average (12 to 18%). So their agreement doesn't bound the error, and a rate may be 10³ to 10⁴ times too high at 25 °C, though tunnelling would raise the true one. Their energies of reaction were 0.03 to 0.05 eV off (4 to 8%). At 26 bonds in films, none of them a sulphide or selenide, our second DFT code agreed in r²SCAN+rVV10 to about 0.01 eV (1 to 2%). So did a 2×2×2 mesh, but for In₂O₃ and silicon's Si–Si, where it was 0.05 to 0.08 eV higher (3 to 13%). The search can miss the molecule's lowest pose near a bond, which leaves a barrier too low. The rest is by the learned potential. In a cell twice as wide, tops moved by 0.05 eV on average (3%) and products by 0.08 eV (13%), mostly down. The choice of random bonds leaves a typical value unsure by about 0.2 eV (11% of a top, and 27% of an energy of reaction), and a lowest value depends on these cells' few most strained bonds. In eight cases of silicon's compounds with no metal, a search with twice the effort moved no lowest or median top or energy of reaction by over 0.07 eV (7% of their mean size).", "definitions": "The molecule H–Y splits across one of the film's bonds M–X, to give M–Y and X–H. Here M is Si, X is O, and Y is the molecule's O. Energies over the free gas include the strain of making room in a cell of fixed volume, which a surface would spare, and which can outweigh the bonds' own energies in a dense film or for a large molecule. The molecule reacts alone, inside the film. A second molecule, a surface, a charge or a radical can lower the barrier greatly. Other reactions, as where H goes to an atom that isn't bonded to M, weren't searched, and may be easier or end lower. These products too may lie lower once they have moved further apart. The top is the path's highest saddle, and the barrier counts from the lowest minimum found before it, which is usually the intact molecule near the bond or bound to M. Its way through the film to that minimum isn't included, and may be the slower step. The potential also proposed other forms of the molecule and of the products near the path's two ends, and the ways between those and the path weren't followed. The energy of reaction is that of the products' lowest form found. Where the film relaxed lower once the gas was taken away, energies count from that. Rates are for one bond, by harmonic transition-state theory, with no tunnelling or back reaction. Only the molecule, M, X and X's own H vibrate, none more softly than 60 cm⁻¹. A prefactor goes with the barrier as given, and so holds the zero-point term. The rate at 1 bar is the rate once there times the chance that a molecule is there, in equilibrium with an ideal gas, and free energies have each gas at 1 bar. The film needn't last at these temperatures.", "search": "The cells have 396 such bonds. The potential searched 24 at random, and 24 more whose tops or products were their cell's lowest in a quicker look at the rest. At the random ones it found a saddle at 24. Those counts aren't DFT's. At each bond with a barrier the potential then tried eight more poses of the intact molecule, and any in which the film had moved far or settled was passed over. DFT relaxed the lowest if it looked likely to add at least 0.08 eV and a tenth to the barrier, beyond any lasting change of the film at the path's start. ", "summary_eV": {"the lowest top over the free gas": {"r²SCAN+rVV10": 0.41, "r²SCAN": 0.62, "rev-vdW-DF2": 0.39, "PBE0-D3(BJ)": 0.53}, "the barrier at the bond with the lowest top": {"r²SCAN+rVV10": 0.88, "r²SCAN": 0.89, "rev-vdW-DF2": 0.75, "PBE0-D3(BJ)": 0.89}, "the lowest energy of reaction": {"r²SCAN+rVV10": -0.45, "r²SCAN": -0.25, "rev-vdW-DF2": -0.33, "PBE0-D3(BJ)": -0.34}, "a typical top over the free gas": {"r²SCAN+rVV10": 1.34, "r²SCAN": 1.55, "rev-vdW-DF2": 1.36, "PBE0-D3(BJ)": 1.47, "note": "It's over 3 bonds. M and X stay bonded at 1 of them. A doubt at one of them: The path's stretches weren't all joined by saddles' own descents, so it may have a further hump. A doubt at one of them: The path's own end is only 0.06 eV under its top, so the way on to the products' lowest form may pass higher."}, "a typical barrier": {"r²SCAN+rVV10": 1.9, "r²SCAN": 1.91, "rev-vdW-DF2": 1.81, "PBE0-D3(BJ)": 1.93, "note": "It's over 3 bonds. M and X stay bonded at 1 of them. A doubt at one of them: The path's stretches weren't all joined by saddles' own descents, so it may have a further hump. A doubt at one of them: The path's own end is only 0.06 eV under its top, so the way on to the products' lowest form may pass higher."}, "a typical energy of reaction": {"r²SCAN+rVV10": 0.46, "r²SCAN": 0.67, "rev-vdW-DF2": 0.54, "PBE0-D3(BJ)": 0.56, "note": "It's over 3 bonds. M and X stay bonded at 1 of them."}}, "methods_agree_on": {"the sign of the lowest energy of reaction": true, "the sign of a typical energy of reaction": true, "the order of the bonds' tops": true, "the order of their energies of reaction": true}, "bonds": [{"cell": 1, "atoms_M_and_X": [40, 54], "chosen_for": "being typical", "outcome": "The path has 2 saddles.", "over_the_free_gas_and_the_bare_film_eV": {"before the top": {"r²SCAN+rVV10": -0.64, "r²SCAN": -0.46, "rev-vdW-DF2": -0.58, "PBE0-D3(BJ)": -0.57}, "top": {"r²SCAN+rVV10": 1.44, "r²SCAN": 1.65, "rev-vdW-DF2": 1.52, "PBE0-D3(BJ)": 1.56}, "products": {"r²SCAN+rVV10": 0.62, "r²SCAN": 0.84, "rev-vdW-DF2": 0.72, "PBE0-D3(BJ)": 0.75}}, "barrier_eV": {"r²SCAN+rVV10": 2.09, "r²SCAN": 2.11, "rev-vdW-DF2": 2.11, "PBE0-D3(BJ)": 2.13}, "r²SCAN+rVV10": {"zero-point_energies_to_add_eV": {"before the top": 0.08, "top": -0.01, "products": 0.12}, "top's_imaginary_wavenumber_with_the_rest_of_the_film_held_per_cm": 931, "each_step's_start,_saddle_and_end_over_the_path's_start,_at_the_search's_settings,_eV": [[0.0, 2.02, 1.65], [1.66, 1.97, 1.24]], "bare_film": {"M's_neighbours_Å": "O 1.61, O 1.62, O 1.62, O 1.64", "X's_neighbours_Å": "Si 1.64, Si 1.64", "angles_at_X_from_M_degrees": [124], "distances_Å": {"M–X": 1.64}, "Bader_charges": {"M": 3.25, "X": -1.64}, "gap_at_Γ_eV": {"r²SCAN+rVV10": 3.39, "PBE0-D3(BJ)": 5.01}}, "before the top": {"distances_Å": {"M–X": 1.64, "M–Y": 4.45, "Y–H": 0.97, "X–H": 5.4}, "Bader_charges": {"M": 3.25, "X": -1.64, "Y": -1.28, "H": 0.63}, "Y's_neighbours_Å": "H 0.97, H 0.97", "gap_at_Γ_eV": {"r²SCAN+rVV10": 3.34, "PBE0-D3(BJ)": 4.95}}, "top": {"distances_Å": {"M–X": 1.83, "M–Y": 1.83, "Y–H": 1.34, "X–H": 1.14}, "Bader_charges": {"M": 3.26, "X": -1.56, "Y": -1.37, "H": 0.66}, "gap_at_Γ_eV": {"r²SCAN+rVV10": 3.34, "PBE0-D3(BJ)": 4.94}}, "products": {"distances_Å": {"M–X": 3.89, "M–Y": 1.62, "Y–H": 2.45, "X–H": 0.97}, "Bader_charges": {"M": 3.25, "X": -1.47, "Y": -1.5, "H": 0.66}, "Y's_neighbours_Å": "H 0.98, Si 1.62", "gap_at_Γ_eV": {"r²SCAN+rVV10": 3.32, "PBE0-D3(BJ)": 4.93}}, "atoms_about_M_at_the_top_Å": "Si(M) 0.00 0.00 0.00; O 1.18 -0.57 -1.00; O 0.12 0.82 1.43; O -0.35 1.36 -0.92; O(X) -1.70 -0.66 -0.11; O(Y) 0.06 -1.61 0.88; H(H) -1.20 -1.52 0.45; H 0.63 -2.31 0.55; Si -1.08 0.90 2.54; Si -3.04 0.20 0.46; O -2.49 1.04 1.72; O -1.10 -0.54 3.34; O -3.46 1.10 -0.77; O -2.20 -2.43 1.74; Si -1.51 -2.11 3.20; O -4.31 -0.67 0.94; Si -2.77 -3.78 1.00", "rates": {"25 °C": {"log10_prefactor_per_s": 13.1, "log10_rate_once_there_per_s": -22.1, "log10_rate_at_1_bar_per_s": -22.1, "its_range_over_the_methods": [-23.0, -22.1], "free_energy_of_reaction_eV": 1.19}, "400 °C": {"log10_prefactor_per_s": 12.1, "log10_rate_once_there_per_s": -3.5, "log10_rate_at_1_bar_per_s": -5.9, "its_range_over_the_methods": [-7.5, -5.9], "free_energy_of_reaction_eV": 1.81}, "900 °C": {"log10_prefactor_per_s": 11.8, "log10_rate_once_there_per_s": 2.8, "log10_rate_at_1_bar_per_s": -1.2, "its_range_over_the_methods": [-2.1, -1.2], "free_energy_of_reaction_eV": 2.59}}}, "doubts": ["Some of these results are doubtful; see the notes after them."], "notes_on_the_results": {"doubts": ["The path's stretches weren't all joined by saddles' own descents, so it may have a further hump."]}}, {"cell": 2, "atoms_M_and_X": [11, 104], "chosen_for": "being typical", "outcome": "The path has one saddle. The products' lowest form is 0.15 eV under the path's own end.", "over_the_free_gas_and_the_bare_film_eV": {"before the top": {"r²SCAN+rVV10": -0.47, "r²SCAN": -0.27, "rev-vdW-DF2": -0.35, "PBE0-D3(BJ)": -0.36}, "top": {"r²SCAN+rVV10": 1.3, "r²SCAN": 1.5, "rev-vdW-DF2": 1.28, "PBE0-D3(BJ)": 1.4}, "products": {"r²SCAN+rVV10": 0.39, "r²SCAN": 0.6, "rev-vdW-DF2": 0.46, "PBE0-D3(BJ)": 0.48}}, "barrier_eV": {"r²SCAN+rVV10": 1.77, "r²SCAN": 1.77, "rev-vdW-DF2": 1.64, "PBE0-D3(BJ)": 1.77}, "r²SCAN+rVV10": {"zero-point_energies_to_add_eV": {"before the top": 0.08, "top": 0.01, "products": 0.08}, "top's_imaginary_wavenumber_with_the_rest_of_the_film_held_per_cm": 424, "bare_film": {"M's_neighbours_Å": "O 1.62, O 1.62, O 1.63, O 1.63", "X's_neighbours_Å": "Si 1.63, Si 1.64", "angles_at_X_from_M_degrees": [156], "distances_Å": {"M–X": 1.63}, "Bader_charges": {"M": 3.27, "X": -1.64}, "gap_at_Γ_eV": {"r²SCAN+rVV10": 3.02, "PBE0-D3(BJ)": 4.58}}, "before the top": {"distances_Å": {"M–X": 1.62, "M–Y": 3.25, "Y–H": 0.97, "X–H": 2.92}, "Bader_charges": {"M": 3.27, "X": -1.64, "Y": -1.25, "H": 0.61}, "Y's_neighbours_Å": "H 0.97, H 0.97", "gap_at_Γ_eV": {"r²SCAN+rVV10": 3.06, "PBE0-D3(BJ)": 4.63}}, "top": {"distances_Å": {"M–X": 1.97, "M–Y": 1.8, "Y–H": 1.28, "X–H": 1.12}, "Bader_charges": {"M": 3.26, "X": -1.54, "Y": -1.43, "H": 0.66}, "gap_at_Γ_eV": {"r²SCAN+rVV10": 2.98, "PBE0-D3(BJ)": 4.53}}, "products": {"distances_Å": {"M–X": 3.1, "M–Y": 1.63, "Y–H": 2.22, "X–H": 0.97}, "Bader_charges": {"M": 3.26, "X": -1.46, "Y": -1.46, "H": 0.66}, "Y's_neighbours_Å": "H 0.97, Si 1.63", "gap_at_Γ_eV": {"r²SCAN+rVV10": 2.92, "PBE0-D3(BJ)": 4.46}}, "atoms_about_M_at_the_top_Å": "Si(M) 0.00 0.00 0.00; O 0.94 -0.03 -1.35; O -0.18 -1.61 0.37; O 0.87 0.43 1.36; O(Y) -0.63 1.68 -0.13; O(X) -1.83 -0.01 -0.73; H(H) -1.58 1.09 -0.74; H -0.08 2.47 -0.27; Si 0.69 1.52 2.53; Si -3.45 -0.26 -0.48; O 1.15 3.76 -0.35; O -4.00 0.65 0.76; O -4.21 0.32 -1.80", "rates": {"25 °C": {"log10_prefactor_per_s": 12.9, "log10_rate_once_there_per_s": -17.0, "log10_rate_at_1_bar_per_s": -17.4, "its_range_over_the_methods": [-20.5, -16.8], "free_energy_of_reaction_eV": 0.91}, "400 °C": {"log10_prefactor_per_s": 11.9, "log10_rate_once_there_per_s": -1.3, "log10_rate_at_1_bar_per_s": -5.1, "its_range_over_the_methods": [-6.6, -5.0], "free_energy_of_reaction_eV": 1.49}, "900 °C": {"log10_prefactor_per_s": 11.6, "log10_rate_once_there_per_s": 4.0, "log10_rate_at_1_bar_per_s": -0.8, "its_range_over_the_methods": [-1.7, -0.8], "free_energy_of_reaction_eV": 2.2}}}}, {"cell": 2, "atoms_M_and_X": [29, 52], "chosen_for": "being typical", "outcome": "The path has one saddle. The barrier counts from another minimum of the molecule's, which lies 0.53 eV under the path's start. The products' lowest form is 0.87 eV under the path's own end. M and X stay bonded in the products.", "over_the_free_gas_and_the_bare_film_eV": {"before the top": {"r²SCAN+rVV10": -0.55, "r²SCAN": -0.35, "rev-vdW-DF2": -0.43, "PBE0-D3(BJ)": -0.44}, "top": {"r²SCAN+rVV10": 1.28, "r²SCAN": 1.5, "rev-vdW-DF2": 1.27, "PBE0-D3(BJ)": 1.44}, "products": {"r²SCAN+rVV10": 0.35, "r²SCAN": 0.56, "rev-vdW-DF2": 0.45, "PBE0-D3(BJ)": 0.44}}, "barrier_eV": {"r²SCAN+rVV10": 1.83, "r²SCAN": 1.85, "rev-vdW-DF2": 1.7, "PBE0-D3(BJ)": 1.88}, "r²SCAN+rVV10": {"zero-point_energies_to_add_eV": {"before the top": 0.1, "top": 0.01, "products": 0.13}, "top's_imaginary_wavenumber_with_the_rest_of_the_film_held_per_cm": 603, "bare_film": {"M's_neighbours_Å": "O 1.60, O 1.61, O 1.63, O 1.64", "X's_neighbours_Å": "Si 1.60, Si 1.63", "angles_at_X_from_M_degrees": [156], "distances_Å": {"M–X": 1.6}, "Bader_charges": {"M": 3.27, "X": -1.64}, "gap_at_Γ_eV": {"r²SCAN+rVV10": 3.02, "PBE0-D3(BJ)": 4.58}}, "before the top": {"distances_Å": {"M–X": 1.61, "M–Y": 4.0, "Y–H": 0.97, "X–H": 2.85}, "Bader_charges": {"M": 3.27, "X": -1.64, "Y": -1.26, "H": 0.63}, "Y's_neighbours_Å": "H 0.97, H 0.97", "gap_at_Γ_eV": {"r²SCAN+rVV10": 3.01, "PBE0-D3(BJ)": 4.57}}, "top": {"distances_Å": {"M–X": 1.8, "M–Y": 1.79, "Y–H": 1.4, "X–H": 1.1}, "Bader_charges": {"M": 3.26, "X": -1.55, "Y": -1.4, "H": 0.67}, "gap_at_Γ_eV": {"r²SCAN+rVV10": 2.89, "PBE0-D3(BJ)": 4.46}}, "products": {"distances_Å": {"M–X": 1.92, "M–Y": 1.68, "Y–H": 3.19, "X–H": 0.99}, "Bader_charges": {"M": 3.28, "X": -1.52, "Y": -1.43, "H": 0.68}, "Y's_neighbours_Å": "H 0.97, Si 1.68", "gap_at_Γ_eV": {"r²SCAN+rVV10": 3.04, "PBE0-D3(BJ)": 4.61}}, "atoms_about_M_at_the_top_Å": "Si(M) 0.00 0.00 0.00; O -0.29 0.62 1.50; O 0.41 -1.57 -0.41; O -1.63 -0.10 -0.44; O(Y) 1.74 0.37 0.19; O(X) 0.31 1.27 -1.23; H(H) 1.36 1.15 -0.91; H 2.31 -0.41 0.23; Si 0.53 0.97 2.85; Si -0.23 2.46 -2.31; O 1.95 1.75 2.76; O 3.61 -1.66 0.95; O 3.46 1.43 -1.69; O 0.09 3.92 -1.69", "rates": {"25 °C": {"log10_prefactor_per_s": 13.7, "log10_rate_once_there_per_s": -17.3, "log10_rate_at_1_bar_per_s": -17.4, "its_range_over_the_methods": [-20.6, -16.7], "free_energy_of_reaction_eV": 0.93}, "400 °C": {"log10_prefactor_per_s": 12.7, "log10_rate_once_there_per_s": -1.1, "log10_rate_at_1_bar_per_s": -5.0, "its_range_over_the_methods": [-6.6, -4.9], "free_energy_of_reaction_eV": 1.57}, "900 °C": {"log10_prefactor_per_s": 12.3, "log10_rate_once_there_per_s": 4.5, "log10_rate_at_1_bar_per_s": -0.7, "its_range_over_the_methods": [-1.7, -0.7], "free_energy_of_reaction_eV": 2.37}}}, "doubts": ["Some of these results are doubtful; see the notes after them."], "notes_on_the_results": {"doubts": ["The path's own end is only 0.06 eV under its top, so the way on to the products' lowest form may pass higher."]}}, {"cell": 2, "atoms_M_and_X": [33, 67], "chosen_for": "a low top", "outcome": "The path has one saddle.", "over_the_free_gas_and_the_bare_film_eV": {"before the top": {"r²SCAN+rVV10": -0.47, "r²SCAN": -0.26, "rev-vdW-DF2": -0.36, "PBE0-D3(BJ)": -0.36}, "top": {"r²SCAN+rVV10": 0.41, "r²SCAN": 0.62, "rev-vdW-DF2": 0.39, "PBE0-D3(BJ)": 0.53}, "products": {"r²SCAN+rVV10": -0.16, "r²SCAN": 0.05, "rev-vdW-DF2": -0.09, "PBE0-D3(BJ)": -0.04}}, "barrier_eV": {"r²SCAN+rVV10": 0.88, "r²SCAN": 0.89, "rev-vdW-DF2": 0.75, "PBE0-D3(BJ)": 0.89}, "r²SCAN+rVV10": {"zero-point_energies_to_add_eV": {"before the top": 0.08, "top": 0.0, "products": 0.11}, "top's_imaginary_wavenumber_with_the_rest_of_the_film_held_per_cm": 679, "bare_film": {"M's_neighbours_Å": "O 1.62, O 1.62, O 1.64, Si 2.27", "X's_neighbours_Å": "Si 1.64, Si 1.64", "angles_at_X_from_M_degrees": [141], "distances_Å": {"M–X": 1.64}, "Bader_charges": {"M": 2.45, "X": -1.63}, "gap_at_Γ_eV": {"r²SCAN+rVV10": 3.02, "PBE0-D3(BJ)": 4.58}}, "before the top": {"distances_Å": {"M–X": 1.64, "M–Y": 3.99, "Y–H": 0.97, "X–H": 3.49}, "Bader_charges": {"M": 2.18, "X": -1.64, "Y": -1.25, "H": 0.61}, "Y's_neighbours_Å": "H 0.97, H 0.97", "gap_at_Γ_eV": {"r²SCAN+rVV10": 3.05, "PBE0-D3(BJ)": 4.62}}, "top": {"distances_Å": {"M–X": 2.01, "M–Y": 1.79, "Y–H": 1.14, "X–H": 1.27}, "Bader_charges": {"M": 2.54, "X": -1.55, "Y": -1.4, "H": 0.65}, "gap_at_Γ_eV": {"r²SCAN+rVV10": 3.03, "PBE0-D3(BJ)": 4.58}}, "products": {"distances_Å": {"M–X": 2.65, "M–Y": 1.66, "Y–H": 1.65, "X–H": 0.98}, "Bader_charges": {"M": 2.38, "X": -1.49, "Y": -1.47, "H": 0.67}, "Y's_neighbours_Å": "H 0.97, Si 1.66", "gap_at_Γ_eV": {"r²SCAN+rVV10": 3.03, "PBE0-D3(BJ)": 4.58}}, "atoms_about_M_at_the_top_Å": "Si(M) 0.00 0.00 0.00; O 0.49 0.65 1.41; O 0.55 1.05 -1.18; O(Y) 1.21 -1.24 -0.42; O(X) -0.56 -1.77 0.78; H(H) 0.52 -1.96 0.13; Si -2.22 0.67 0.04; H 1.36 -1.36 -1.38; O -2.33 0.85 1.67; O 0.93 -0.65 -3.11; O 1.16 -1.24 3.06; Si -1.54 -2.97 1.22; O -2.90 -2.89 0.34; O -1.91 -2.86 2.79; O -0.73 -4.37 0.94", "rates": {"25 °C": {"log10_prefactor_per_s": 13.3, "log10_rate_once_there_per_s": -1.6, "log10_rate_at_1_bar_per_s": -2.0, "its_range_over_the_methods": [-5.4, -1.4], "free_energy_of_reaction_eV": 0.39}, "400 °C": {"log10_prefactor_per_s": 12.3, "log10_rate_once_there_per_s": 5.7, "log10_rate_at_1_bar_per_s": 1.8, "its_range_over_the_methods": [0.2, 2.0], "free_energy_of_reaction_eV": 1.0}, "900 °C": {"log10_prefactor_per_s": 12.0, "log10_rate_once_there_per_s": 8.2, "log10_rate_at_1_bar_per_s": 3.3, "its_range_over_the_methods": [2.3, 3.4], "free_energy_of_reaction_eV": 1.77}}}}, {"cell": 3, "atoms_M_and_X": [21, 78], "chosen_for": "a low top", "outcome": "The path has 2 saddles.", "over_the_free_gas_and_the_bare_film_eV": {"before the top": {"r²SCAN+rVV10": -0.55, "r²SCAN": -0.34, "rev-vdW-DF2": -0.41, "PBE0-D3(BJ)": -0.42}, "top": {"r²SCAN+rVV10": 0.59, "r²SCAN": 0.79, "rev-vdW-DF2": 0.62, "PBE0-D3(BJ)": 0.72}, "products": {"r²SCAN+rVV10": -0.22, "r²SCAN": -0.03, "rev-vdW-DF2": -0.06, "PBE0-D3(BJ)": -0.17}}, "barrier_eV": {"r²SCAN+rVV10": 1.14, "r²SCAN": 1.14, "rev-vdW-DF2": 1.04, "PBE0-D3(BJ)": 1.14}, "r²SCAN+rVV10": {"zero-point_energies_to_add_eV": {"before the top": 0.1, "top": 0.0, "products": 0.11}, "top's_imaginary_wavenumber_with_the_rest_of_the_film_held_per_cm": 612, "each_step's_start,_saddle_and_end_over_the_path's_start,_at_the_search's_settings,_eV": [[0.0, 1.08, 0.99], [0.99, 1.02, 0.33]], "bare_film": {"M's_neighbours_Å": "O 1.62, O 1.63, O 1.65, Si 2.31", "X's_neighbours_Å": "Si 1.65, Si 1.66", "angles_at_X_from_M_degrees": [121], "distances_Å": {"M–X": 1.65}, "Bader_charges": {"M": 2.49, "X": -1.63}, "gap_at_Γ_eV": {"r²SCAN+rVV10": 3.04, "PBE0-D3(BJ)": 4.65}}, "before the top": {"distances_Å": {"M–X": 1.66, "M–Y": 2.53, "Y–H": 0.97, "X–H": 2.36}, "Bader_charges": {"M": 2.35, "X": -1.64, "Y": -1.24, "H": 0.63}, "Y's_neighbours_Å": "H 0.97, H 0.97", "gap_at_Γ_eV": {"r²SCAN+rVV10": 3.0, "PBE0-D3(BJ)": 4.62}}, "top": {"distances_Å": {"M–X": 1.85, "M–Y": 1.84, "Y–H": 1.42, "X–H": 1.08}, "Bader_charges": {"M": 2.84, "X": -1.56, "Y": -1.38, "H": 0.67}, "gap_at_Γ_eV": {"r²SCAN+rVV10": 3.02, "PBE0-D3(BJ)": 4.64}}, "products": {"distances_Å": {"M–X": 3.58, "M–Y": 1.64, "Y–H": 1.7, "X–H": 0.98}, "Bader_charges": {"M": 2.13, "X": -1.49, "Y": -1.48, "H": 0.67}, "Y's_neighbours_Å": "H 0.98, Si 1.64", "gap_at_Γ_eV": {"r²SCAN+rVV10": 2.8, "PBE0-D3(BJ)": 4.41}}, "atoms_about_M_at_the_top_Å": "Si(M) 0.00 0.00 0.00; O -0.98 0.50 -1.21; O -0.09 1.42 0.96; O(Y) 0.67 -1.33 -1.08; O(X) 1.83 0.25 -0.05; H(H) 1.81 -0.54 -0.79; Si -0.85 -1.63 1.33; H 0.28 -1.28 -1.97; O 0.50 -2.51 1.56; Si 2.61 1.75 0.11; O 1.71 2.82 -0.73; O 1.52 1.19 -2.80; O 2.69 2.00 1.71; O 3.15 -0.93 -3.06; O 2.49 -3.28 -2.26", "rates": {"25 °C": {"log10_prefactor_per_s": 13.8, "log10_rate_once_there_per_s": -5.4, "log10_rate_at_1_bar_per_s": -5.5, "its_range_over_the_methods": [-8.3, -5.5], "free_energy_of_reaction_eV": 0.33}, "400 °C": {"log10_prefactor_per_s": 12.9, "log10_rate_once_there_per_s": 4.4, "log10_rate_at_1_bar_per_s": 0.5, "its_range_over_the_methods": [-1.0, 0.5], "free_energy_of_reaction_eV": 0.95}, "900 °C": {"log10_prefactor_per_s": 12.6, "log10_rate_once_there_per_s": 7.7, "log10_rate_at_1_bar_per_s": 2.5, "its_range_over_the_methods": [1.7, 2.5], "free_energy_of_reaction_eV": 1.72}}}}, {"cell": 3, "atoms_M_and_X": [35, 84], "chosen_for": "low products", "outcome": "The path has one saddle. The products' lowest form is 0.13 eV under the path's own end.", "over_the_free_gas_and_the_bare_film_eV": {"before the top": {"r²SCAN+rVV10": -0.65, "r²SCAN": -0.45, "rev-vdW-DF2": -0.53, "PBE0-D3(BJ)": -0.55}, "top": {"r²SCAN+rVV10": 0.85, "r²SCAN": 1.06, "rev-vdW-DF2": 0.87, "PBE0-D3(BJ)": 1.0}, "products": {"r²SCAN+rVV10": -0.45, "r²SCAN": -0.25, "rev-vdW-DF2": -0.33, "PBE0-D3(BJ)": -0.34}}, "barrier_eV": {"r²SCAN+rVV10": 1.5, "r²SCAN": 1.51, "rev-vdW-DF2": 1.4, "PBE0-D3(BJ)": 1.55}, "r²SCAN+rVV10": {"zero-point_energies_to_add_eV": {"before the top": 0.1, "top": 0.0, "products": 0.11}, "top's_imaginary_wavenumber_with_the_rest_of_the_film_held_per_cm": 735, "bare_film": {"M's_neighbours_Å": "O 1.62, O 1.62, O 1.63, O 1.63", "X's_neighbours_Å": "Si 1.63, Si 1.65", "angles_at_X_from_M_degrees": [153], "distances_Å": {"M–X": 1.63}, "Bader_charges": {"M": 3.27, "X": -1.64}, "gap_at_Γ_eV": {"r²SCAN+rVV10": 3.04, "PBE0-D3(BJ)": 4.65}}, "before the top": {"distances_Å": {"M–X": 1.62, "M–Y": 3.35, "Y–H": 0.97, "X–H": 2.7}, "Bader_charges": {"M": 3.26, "X": -1.64, "Y": -1.27, "H": 0.63}, "Y's_neighbours_Å": "H 0.97, H 0.97", "gap_at_Γ_eV": {"r²SCAN+rVV10": 3.01, "PBE0-D3(BJ)": 4.62}}, "top": {"distances_Å": {"M–X": 2.01, "M–Y": 1.79, "Y–H": 1.12, "X–H": 1.32}, "Bader_charges": {"M": 3.27, "X": -1.54, "Y": -1.39, "H": 0.65}, "gap_at_Γ_eV": {"r²SCAN+rVV10": 2.99, "PBE0-D3(BJ)": 4.61}}, "products": {"distances_Å": {"M–X": 2.64, "M–Y": 1.64, "Y–H": 3.41, "X–H": 0.98}, "Bader_charges": {"M": 3.27, "X": -1.48, "Y": -1.42, "H": 0.67}, "Y's_neighbours_Å": "H 0.97, Si 1.64", "gap_at_Γ_eV": {"r²SCAN+rVV10": 3.02, "PBE0-D3(BJ)": 4.63}}, "atoms_about_M_at_the_top_Å": "Si(M) 0.00 0.00 0.00; O 1.16 -0.49 1.04; O -0.75 1.41 0.35; O -1.19 -1.10 0.39; O(Y) 0.09 -0.71 -1.64; O(X) 1.38 0.97 -1.09; H(H) 1.00 -0.09 -1.79; H 0.04 -1.67 -1.81; Si 1.61 2.13 -2.23; O 1.95 1.33 -3.64", "rates": {"25 °C": {"log10_prefactor_per_s": 13.9, "log10_rate_once_there_per_s": -11.4, "log10_rate_at_1_bar_per_s": -11.4, "its_range_over_the_methods": [-12.7, -10.0], "free_energy_of_reaction_eV": 0.1}, "400 °C": {"log10_prefactor_per_s": 12.9, "log10_rate_once_there_per_s": 1.7, "log10_rate_at_1_bar_per_s": -1.3, "its_range_over_the_methods": [-2.9, -1.3], "free_energy_of_reaction_eV": 0.69}, "900 °C": {"log10_prefactor_per_s": 12.5, "log10_rate_once_there_per_s": 6.1, "log10_rate_at_1_bar_per_s": 1.5, "its_range_over_the_methods": [0.6, 1.5], "free_energy_of_reaction_eV": 1.45}}}}], "run_times": ["r²SCAN+rVV10 relaxation of the film alone, in VASP, 3 runs (110 atoms): 192 to 316 s each on 16 vCPUs (AMD EPYC, Intel Xeon).", "a search for the reaction's paths with the learned potential PET-MAD and D3(BJ), 3 runs (113 atoms): 3,986 to 5,047 s each on 8 vCPUs (AMD EPYC).", "r²SCAN+rVV10 search for the saddle and its two sides, in VASP, with the learned potential PET-MAD choosing the steps, 6 runs (113 atoms): 1,498 to 4,714 s each on 16 vCPUs (AMD EPYC, Intel Xeon).", "r²SCAN+rVV10 relaxation of the products, in VASP, with the learned potential PET-MAD choosing the steps, 6 runs (113 atoms): 231 to 578 s each on 16 vCPUs (AMD EPYC).", "r²SCAN+rVV10 relaxation of the film once the gas is taken out, in VASP, with the learned potential PET-MAD choosing the steps, 6 runs (110 atoms): 206 to 544 s each on 16 vCPUs (AMD EPYC, Intel Xeon).", "a search for the molecule's other poses with the learned potential PET-MAD and D3(BJ), 6 runs (113 atoms): 61 to 144 s each on 4 vCPUs (AMD EPYC, Intel Xeon).", "single points in r²SCAN+rVV10, then rev-vdW-DF2, then r²SCAN, then PBE0-D3(BJ), in VASP, 22 runs (3 to 113 atoms): 158 to 1,798 s each on 16 vCPUs (AMD EPYC, Intel Xeon).", "r²SCAN+rVV10 vibrations of the reacting atoms, by finite differences, in VASP, 24 runs (110 to 113 atoms): 516 to 2,010 s each on 16 vCPUs (AMD EPYC, Intel Xeon).", "r²SCAN+rVV10 single points with no spin, opposed spins and as a triplet, in VASP, 12 runs (113 atoms): 459 to 987 s each on 16 vCPUs (AMD EPYC, Intel Xeon).", "r²SCAN+rVV10 relaxation of the intact molecule, in VASP, with the learned potential PET-MAD choosing the steps (113 atoms): 275 s on 16 vCPUs (AMD EPYC).", "r²SCAN+rVV10 relaxation and vibrations of the free gas, in VASP (3 atoms): 507 s on 16 vCPUs (Intel Xeon)."]}